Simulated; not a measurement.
{"formula": "LaRu4Sb12", "space_group": "Im-3", "property": "relaxed structure and ground state", "method": {"name": "r²SCAN0", "program": "dft", "in_general": "The crystal is relaxed with density functional theory in a plane-wave PAW code, using r²SCAN0, a hybrid of r²SCAN with a quarter of exact exchange, with spin. DFT starts from a learned potential's guess (PET-MAD or PET-OMat) where that lies near the starting structure, and from the starting structure too where the guess goes far. A few collinear magnetic orders are tried wherever a moment survives, and the relaxation keeps the starting symmetry unless such an order lowers it. All this is at 0 K, for perfectly ordered crystals, without zero-point energy, spin–orbit coupling, a Hubbard U or long-range dispersion forces. Here r²SCAN relaxes each crystal first and searches its magnetic orders. r²SCAN0 then relaxes it again on a coarser k-mesh, and its energy is corrected to the usual mesh by the change that r²SCAN shows between the two. In HSE06, where we tested it, that leaves an error of about 2 meV per atom in an insulator, and up to 20 in a metal. Where both functionals give a crystal no moments and a gap of over 0.15 eV, and r²SCAN shows that the coarser mesh displaces its structure, that is corrected in the same way."}, "notes": ["r²SCAN0 began from r²SCAN's result, and ran on a coarser k-mesh. Its energy is corrected to the usual mesh by the change that r²SCAN shows between the two, which in a metal leaves it uncertain by 5 to 20 meV per atom."], "structure": {"cell": {"a": 9.245}, "sites": [["La", "2a", 0, 0, 0], ["Ru", "8c", 0.25, 0.25, 0.25], ["Sb", "24g", 0, 0.1582, 0.3426]], "relaxed_in": "r²SCAN0", "starting_structure": "a calculated one from the Materials Project", "before_relaxation": {"space_group": "Im-3", "cell": {"a": 9.337}, "sites": [["La", "2a", 0, 0, 0], ["Ru", "8c", 0.25, 0.25, 0.25], ["Sb", "24g", 0, 0.1586, 0.3412]]}}, "values": {"volume_Å3_per_atom": 23.24, "density_g_per_cm3": 8.42, "formation_energy_eV_per_atom": -0.574, "band_gap_eV": 0.0, "magnetic_order": "none"}, "notes_on_the_results": {"notes": ["Relaxed LaRu₄Sb₁₂: space group Im-3, 17 atoms in the primitive cell, 23.24 Å³ per atom, 8.42 g/cm³", "Neighbours: La has 12 Sb at 3.49 Å. Ru has 6 Sb at 2.61 Å [octahedron, angles 84 to 96°]. Sb has 2 Ru at 2.61 Å (125° apart), 2 Sb at 2.91 and 2.92 Å and 1 La at 3.49 Å [4 more Sb at 3.48 Å].", "Formation energy: −0.574 eV per atom, from double hcp La (space group P6_3/mmc), hcp Ru (space group P6_3/mmc) and rhombohedral Sb (space group R-3m).", "Magnetism: no moments. No lower state with moments came from a search in r²SCAN, or from a start with high spins in r²SCAN0.", "r²SCAN had relaxed the crystal to 23.94 Å³ per atom.", "Band gap (r²SCAN0): none, so it is a metal."]}, "run_times": {"this_calculation": ["r²SCAN single point, 6 runs (17 atoms): from 8 s (3×3×3 k-mesh) to 22 s (6×6×6 k-mesh) on 4 vCPUs, summing to 94 s.", "r²SCAN relaxation (17 atoms, 5×5×5 k-mesh, 5 steps): 12 s on 16 vCPUs (AMD EPYC).", "r²SCAN0 single point, 3 runs (17 atoms, 3×3×3 k-mesh): from 1.8 min to 6.5 min (spin-polarised) on 16 vCPUs, summing to 11 min.", "r²SCAN0 relaxation (17 atoms, 3×3×3 k-mesh, 5 steps): 3.5 min on 16 vCPUs (AMD EPYC).", "Together these used 4.1 vCPU-hours."]}}